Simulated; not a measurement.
{"film": "CoSi2", "face": "CoSi₂(110)", "precursor": "CoCl2", "co_reactants": ["SiH3Cl"], "about": "A calculated cycle of thermal atomic layer deposition (ALD), in growth on one face of the film itself, so it says nothing of nucleation on another material. Its values are calculated, and use a measurement only where they say so. The precursor and the process may never have been tried, and volatility wasn't calculated. * marks an adsorbed species, (g) a gas and (s) a solid. Formulas show which atoms are joined, and no multiple bonds.", "caveat": "In rev-vdW-DF2's tests of this slab with Cl, CO and an adatom, a finer k-mesh than the energies' moved an energy of adsorption by up to 0.03 eV (1.8%), a wider cell (where the site was the same) by 0.02 eV (1.3%), and more held layers by 0.03 eV (1.8%), where the percentages are of those energies' mean size.", "series": ["Thermal ALD on CoSi₂(110) with SiH3Cl, in which the metal's precursor changes", "Thermal ALD on CoSi₂(110) from CoCl2, in which the co-reactant changes", "Thermal ALD from CoCl2 and SiH3Cl, in which the film or its face changes"], "conditions": "CoCl2 at 10 Pa for 2 s, then SiH3Cl at 100 Pa for 10 s, each followed by 5 s in vacuum. Single CoCl2 units are in equilibrium with larger molecules, which are taken to land as such units with no barrier.", "method": {"slab": "The slab was cut from the crystal at rev-vdW-DF2's lattice (a = 5.349 Å), and is 7.6 Å thick, with its lowest 60% of atoms held and Co and Si outermost. In rev-vdW-DF2 its surface energy is 16% above that of the lowest face that was tried, (111), at chemical potentials midway between those of the film's equilibria with its two neighbouring solids.", "dft": "Plane-wave PAW DFT in our DFT code. Each adsorbed fragment and each step was calculated alone on a slab about 11 to 14 Å wide. Learned potentials proposed poses and paths, and rev-vdW-DF2 gave the structures and the adsorbates' harmonic vibrations. r²SCAN+rVV10, optB88-vdW and RPBE are single points on those. optB88-vdW is close kin to rev-vdW-DF2, so their agreement shows little. RPBE has no dispersion, and can leave a molecule unbound on those structures, which acts as a false barrier to its landing, so its kinetics means little for bulky precursors.", "network": "The steps were listed by rule: the loss of each ligand, the scissions of small fragments, chosen transfers of H and of ligands, and the ways to volatile products. A step outside that list may be faster. A metal complex or silane that any of our cycles doses is taken only in the pose in which it lands, even where a step makes it on the face. Some have a form that is lower by 0.2 to about 2 eV, so such a step can be far too slow.", "rates": "Harmonic transition-state theory, on the adsorbates' own modes less a saddle's lowest, with those under 50 cm⁻¹ raised to that, and ideal gases with their full entropy. There's no tunnelling, and equivalent paths count once. Diffusion and a molecule's landing in its adsorbed state are assumed to have no barrier. An atom joins or leaves a solid, with no barrier, as a bare adatom. On a flat face a lone one usually lies well above the solid, so the last ligand may leave more easily at a real step or island. A metal atom can also do so with one of the face's O, as at a kink, and in a further run with one halogen. Either can give etching, which may or may not be real. Where DFT's layers of a compound film's own elements, or of Al or Zn, gather into islands, atoms also pass straight between those and the solids, which can speed etching as well as growth, though a step's values are a lone adatom's. Other atoms first have to leave theirs.", "simulation": "Our own mean-field rate equations, with 15 sites a nm² and nothing fitted to measurements, ran from the clean face for up to 100 cycles. Residues can go on building up for thousands, so even a growth that isn't marked as still changing may later fall, or stop. By-products never return, one with a metal, Si or B but no C or H leaves no faster than its vapour pressure in that functional allows (where it isn't also a reactant, and the calculated solids and 100 Pa of O2 can make it up; RPBE's is often many powers of ten above the others', and can give false etching), and the face keeps its structure. In a cycle, residues stay on top and block the face, and a solid that their chemical potentials favour is only noted. The precursor was also run by itself, on the steps that all its cycles on this face share, and once more with its metal's carbides, nitrides, oxides and phosphides free to grow and one atomic layer of the film within reach. Any carbon of its own can also become graphite, with no barrier, in a third such run, and in no other. In those three its own O, and its N except on a nitride, are crowded as its other fragments are. No other solid has a surface of its own, so the model can miss the growth of an oxide that ends a real window. The cycles ended sooner only where they repeated exactly, or were very slow to integrate. Any others are marked as still changing if their deposit varied by over 5% plus 0.005 atoms a nm² in the last 30, unless they swing. A swing's mean can depend on the time steps. The metal and each calculated compound of the film's two elements can grow, with no barrier to nucleation or to mixing, though a bare metal atom reaches a compound only through its pure solid, and one atomic layer of the earlier film can react in each cycle, or in the whole of a reactant's run by itself. Many windows rest on that depth. Si or B that nothing takes up stays adsorbed, so its dose limits itself by assumption. Bare foreign adatoms that are under 1e-20 a site name no solid, unless the face also holds islands of them, or bare carbon chains.", "crowding": "A fragment's binding weakens as in DFT's layers of it, or of one with the same two or more atoms other than H, and steeply beyond the densest, which a small cell can make too sharp for a large ligand. Any other, and NH3, is raised by the layer's spreading pressure times its van der Waals footprint, and if it's volatile by at most its binding. Any attraction in DFT's layers is left out, unless single atoms gather into islands. A gas with a calculated vapour pressure counts as volatile above 1e-4 Pa, a sharp switch that can itself start or stop the growth. Only this cycle's own layers lend their curves, so another cycle on this face may crowd the same fragment differently. A molecule that may lie on top of the layer takes almost no room, so one that evaporates slowly can pile up past a layer. A metal complex's saddle is raised as its reactants are, and any other by the mean of its two sides. There are no hydrogen bonds between unlike species, so NH3 and H2O are hindered too much. In 5678 of our rev-vdW-DF2 calculations of a fragment or a saddle in a layer of another, made after this rule was chosen, the mean rise was 0.52 eV, and 0.80 eV by this rule, whose mean error was 0.50 eV (77% of the rises' mean size). 40% of those layers were of O, CO, Cl or F, and 75% on pure metals. A full layer can jam, since a step's products need their whole size in it, which can give a false lack of growth. Growth can be very sensitive to those sizes: making one residue 7% smaller cut one cycle's a hundredfold, and giving fragments that differ only in H their own sizes, in place of one, moved some onsets by over 200 K, in several functionals alike. The model also assumes that H crowds only H, that bare metal atoms crowd only each other, that a co-reactant's own O, N, halogen, Si, B, Al or Zn species crowd only each other (but for O beside a halide or oxide precursor), and that all the rest crowd each other. In DFT's layers those groups do crowd each other. The assumption stands in for a real layer's defects and for reactions on top of it, so the groups' amounts can add up to more than a real face holds. One further run has a single group."}, "checks_against_measurements": ["This model missed our pass mark against published processes (70% of each outcome right, and temperatures within 50 K, better than guessing their median and 75% in order). So did an earlier version, whose cases guided its changes. It ran at its own doses, on flat faces, and is fitted to no case, but wasn't built blind to any. Growth counted, self-limited or not, at any temperature that the paper tried, unless one foreign solid stayed favoured. The figures are rev-vdW-DF2's. Its new cases are too few for a pass. Of 6 processes that grew the metal, it grew it in 3, but all of those are just old cases with one more dose. In 6 that grew an oxide or a nitride, it grew no metal, but nothing else either. For 7 precursors, its temperatures of decomposition were a mean 219 K from the published ones (42% of the absolute temperature; +162 K with its sign), or 120 K (23%; +40 K) if their carbon can become graphite, against 85 K for guessing their median. Many of the published ones are only upper bounds, and one is disputed. On the old cases, which are no test of the changes, it grew the metal in 19 of the 24 that did (RPBE in 4, and rev-vdW-DF2 in 2 if every adsorbate crowds every other), and wrongly in 3 of the 11 that didn't. It was off by 78 K (16%; +58 K) in 18 lowest reported temperatures of growth, against 47 K for guessing, and by 267 K (50%; +255 K) in 8 of decomposition, or 126 K (24%; +37 K) with graphite, against 86 K. Temperatures outside 50 to 650 °C count as those ends, and without graphite 9 of the 15 precursors didn't decompose below 650 °C. Most of the processes that grew the metal burn the ligands of Ru, Rh or Ir, and none confirms the model's growth from a chloride, or of a silicide or an aluminide.", "The model also missed our pass mark on published processes for Co, Cu, Ni, Pt, W and four nitrides, with no silicide or aluminide among them. They were listed beforehand, but the model was then changed after runs on closely related cycles, and a few weren't calculated. In rev-vdW-DF2 it grew the metal in 13 of 15 that did (7 if every adsorbate crowds every other, and 4 in RPBE), though two of those were only a Cu precursor's own decomposition. The count stayed at 13 until more of nitrogen's steps were added, which made it 14, but that came after these results had been seen, so the gain is no test. It grew the metal in just 2 of 12 more that had been set aside as poorer tests. It grew a conducting nitride in 2 of 10 that did, and only from 450 °C. Of 28 that gave an oxide, another nitride or nothing, it wrongly grew the conductor in 11 (4 with that crowding), and nothing in 14. With O₂ or O₃ as the only co-reactant, all 12 processes of Co, Cu, Ni and W really gave oxides, but it gave the metal in 7. It was off by a mean 122 K (23% of the absolute temperature; +89 K with its sign) in 11 lowest reported temperatures of growth, most of all on the nitrides, against 79 K for guessing their median. In 11 temperatures of decomposition, many only bounds and none on Cu or Ni, it was off by 264 K (51%; +264 K), or 135 K (26%; +84 K) with graphite, against 66 K. Those figures count as 650 °C the 2 that didn't grow below that, and the 7 that didn't decompose (1 with graphite).", "Against the tabulated enthalpies of 26 whole reactions of 12 precursors (halides, carbonyls and RuO₄), for each molecule of precursor, the mean absolute error was 1.57 eV (47% of the mean size) in rev-vdW-DF2, 1.59 (47%) in r²SCAN+rVV10, 1.94 (57%) in optB88-vdW and 1.76 (52%) in RPBE. Every one was too far uphill in every method, so the methods' spread doesn't show this error. VASP repeated three of them in all but RPBE, and was a further 0.05 to 0.36 eV uphill (2% to 13% of the error). In rev-vdW-DF2, 93 differences between them of over 0.3 eV (5.1 on average) were 15% off, and 95% had the right sign. So rev-vdW-DF2 missed our pass mark (0.5 eV and 15%). For 3 that burn two precursors' ligands, the mean absolute error was 5.53 eV (8.9% of the mean size) in rev-vdW-DF2, 4.46 (7.1%) in r²SCAN+rVV10, 5.67 (9.1%) in optB88-vdW and 4.88 (7.8%) in RPBE. So rev-vdW-DF2 missed our pass mark (the same).", "Against 15 barriers of small molecules on Ru, Rh, Ir and NiAl, derived from measurements (three are those of functionals that match molecular beams, one of them RPBE), the mean absolute error was 0.41 eV (46% of the mean size) in rev-vdW-DF2, 0.50 (55%) in r²SCAN+rVV10, 0.35 (39%) in optB88-vdW and 0.16 (18%) in RPBE. On average rev-vdW-DF2 put the 7 from the gas 0.56 eV (77%) too low, the 5 splittings on the surface 0.29 eV (31%) too low and the 3 recombinations 0.28 eV (22%) too high. In rev-vdW-DF2, 29 differences between them of over 0.2 eV (0.87 on average) were 58% off, and 86% had the right sign. So rev-vdW-DF2 missed our pass mark (0.2 eV and 25%, with differences under 50% off and 85% right in sign). RPBE met it. Trends between faces are barely tested. No measured case had a halogen, a precursor or a large ligand, or was on Mo or a silicide.", "Against 9 binding energies of H, O and small molecules on Ru, Rh and Ir, derived from measurements, the mean absolute error was 0.33 eV (29% of the mean size) in rev-vdW-DF2, 0.49 (43%) in r²SCAN+rVV10, 0.33 (29%) in optB88-vdW and 0.29 (25%) in RPBE. In rev-vdW-DF2, all of them were too strong. RPBE's error is mostly that of NH₃ and two alkanes, which it binds too weakly or not at all. In rev-vdW-DF2, 7 differences between them of over 0.2 eV (0.61 on average) were 25% off, and 100% had the right sign. So rev-vdW-DF2 missed our pass mark (0.2 eV and 25%, with differences under 50% off and 85% right in sign). Trends between faces are barely tested. No measured case had a halogen, a precursor or a large ligand, or was on Mo or a compound."], "this_network": {"fragments": 23, "steps": {"with a saddle": 27, "with no saddle on their lowest proposed path": 1, "dropped, since a fragment of theirs falls apart by itself": 2}, "layers": 7}, "how_steps_are_given": "Each functional's list is the reaction energy and the barrier (electronic, in eV), and log10 of the rate constant per second at 200, 300 and 400 °C. All are for the bare face, and count from reactants that lie apart, so crowding changes them. A rate is the constant times each reactant's coverage, and a landing's is for one site at its dose's pressure. The bonds and the prefactor are rev-vdW-DF2's, and the prefactor goes with the electronic barrier at 300 °C. The lists of fastest steps rank only scissions, chosen transfers and desorption, and not additions or most other reverse steps, which may be faster.", "cycle": {"simulation": "rev-vdW-DF2's at 125 °C", "outcome": "self-limited growth; a dose converts or removes nearly all of the main solid within reach, so the amounts may depend on that assumed depth", "its last cycle's balance for each Co atom, to two figures, without traces but with side reactions, which an endless supply of gas can make huge": "0.43 [CoCl2]2(g) + 0.14 CoCl2(g) + 5.1 SiH3Cl(g) → CoSi2(s) + 0.46 SiCl4(g) + 2.6 SiCl2(g) + 7.6 H2(g)", "route": "One closed route along that cycle's net flows, for one unit of CoSi2. Others run beside it, so its net reaction needn't be the balance.", "net": {"reaction": "1/2 [CoCl2]2(g) + 5 SiH3Cl(g) → CoSi2(s) + 1/2 SiCl4(g) + 5/2 SiCl2(g) + 15/2 H2(g)", "electronic energy, and free energy at 200, 300 and 400 °C with each gas at 1 bar, in eV": {"rev-vdW-DF2": [-0.81, -3.62, -4.14, -4.66], "r²SCAN+rVV10": [0.68, -2.13, -2.64, -3.17], "optB88-vdW": [-0.33, -3.15, -3.66, -4.18], "RPBE": [0.17, -2.64, -3.15, -3.67]}, "agreement": "The functionals agree on the sign at 300 °C, where they differ by up to 1.50 eV, or 44% of its mean size.", "by_other_methods": {"about": "Enthalpy at 298 K, partly from measurement. The gases and the solid's free atoms are in each method, in Gaussians, with rev-vdW-DF2's vibrations. The atoms condense by their elements' measured enthalpies of sublimation (CRC Handbook, 2000), and a compound forms from its elements in rev-vdW-DF2. It has no spin–orbit coupling, whose lowering of a heavy atom would put deposition further downhill. No rate or simulation uses it. Against the tabulated enthalpies of 12 reductions of gaseous halides and oxides by H₂, the mean absolute error was 0.46 eV (20% of the mean size) in ωB97M-V, 0.55 (23%) in ωB97M(2) and 0.35 (15%) in CCSD(T). So ωB97M-V missed our pass mark (0.5 eV and 15%). On the 26 reactions by which the slabs' methods were checked, the mean absolute error was 0.72 eV (21% of the mean size) in ωB97M-V, 0.85 (25%) in ωB97M(2) and 0.32 (9.4%) in CCSD(T). On the 3 that burn ligands, the mean absolute error was 1.68 eV (2.7% of the mean size) in ωB97M-V, 1.68 (2.7%) in ωB97M(2) and 0.32 (2.1%) in CCSD(T) (on the 1 that gave a value). No scored case had Rh or Ir. The double hybrid ωB97M(2) can break down on Ni and Co complexes: it gives 4.0 eV for Ni(CO)4 → Ni + 4 CO, over twice CCSD(T)'s 1.9. No scored case had Co.", "enthalpy_at_25_°C_eV": {"ωB97M-V": -0.13, "ωB97M(2)": 0.14}}}, "doses": [{"dose": "CoCl2", "sum": "1/2 [CoCl2]2(g) + Si* → 1/2 Co2Si(s) + 1/2 SiCl4(g)", "steps": [{"step": "[CoCl2]2(g) → 2 CoCl2*", "times": "1/2", "rev-vdW-DF2": [-5.48, 0.0, 3.7, 3.6, 3.3], "r²SCAN+rVV10": [-4.46, 0.0, 3.7, 3.5, 2.7], "optB88-vdW": [-5.31, 0.0, 3.7, 3.6, 3.1], "RPBE": [-3.5, 0.0, 3.1, 1.4, 0.1]}, {"step": "CoCl2* → CoCl* + Cl*", "rev-vdW-DF2": [-0.86, 0.24, 11.1, 11.6, 11.9], "r²SCAN+rVV10": [-1.0, 0.1, 12.6, 12.8, 12.9], "optB88-vdW": [-0.68, 0.35, 10.0, 10.6, 11.1], "RPBE": [-0.76, 0.34, 10.1, 10.7, 11.2], "bonds_at_the_saddle": "Co–Cl 2.44 Å", "log10_prefactor": 13.7}, {"step": "CoCl* → Co* + Cl*", "rev-vdW-DF2": [-0.51, 0.05, 11.8, 11.8, 11.9], "r²SCAN+rVV10": [-0.54, 0.11, 11.1, 11.3, 11.4], "optB88-vdW": [-0.54, 0.0, 12.3, 12.3, 12.3], "RPBE": [-0.55, 0.0, 12.5, 12.5, 12.4], "bonds_at_the_saddle": "Co–Cl 2.80 Å", "log10_prefactor": 12.3}, {"step": "Co* → Co(s)", "reaction_energy_eV": {"rev-vdW-DF2": 1.18, "r²SCAN+rVV10": 1.08, "optB88-vdW": 1.07, "RPBE": 1.26}}, {"step": "1/2 Co(s) + Si* → 1/2 CoSi2(s)", "times": "2", "reaction_energy_eV": {"rev-vdW-DF2": -0.68, "r²SCAN+rVV10": -0.55, "optB88-vdW": -0.61, "RPBE": -0.56}}, {"step": "CoSi2(s) → CoSi(s) + Si*", "reaction_energy_eV": {"rev-vdW-DF2": 0.18, "r²SCAN+rVV10": 0.16, "optB88-vdW": 0.19, "RPBE": 0.08}}, {"step": "2 CoSi(s) → Co2Si(s) + Si*", "times": "1/2", "reaction_energy_eV": {"rev-vdW-DF2": 1.03, "r²SCAN+rVV10": 0.91, "optB88-vdW": 0.87, "RPBE": 0.94}}, {"step": "Cl* + Si* → SiCl*", "times": "1/2", "rev-vdW-DF2": [-0.43, 0.52, 7.6, 8.6, 9.2], "r²SCAN+rVV10": [-0.47, 0.76, 5.0, 6.4, 7.4], "optB88-vdW": [-0.31, 0.54, 7.4, 8.4, 9.1], "RPBE": [-0.6, 0.61, 6.7, 7.8, 8.6], "bonds_at_the_saddle": "Si–Cl 2.77 Å", "log10_prefactor": 13.1}, {"step": "SiCl* + Cl* → SiCl2*", "times": "1/2", "rev-vdW-DF2": [0.48, 0.82, 4.3, 5.8, 6.9], "r²SCAN+rVV10": [0.7, 1.01, 2.3, 4.2, 5.5], "optB88-vdW": [0.32, 0.79, 4.6, 6.1, 7.1], "RPBE": [0.48, 0.82, 4.3, 5.8, 6.9], "bonds_at_the_saddle": "Si–Cl 2.61 Å", "log10_prefactor": 13.1}, {"step": "SiCl2* + Cl* → SiCl3*", "times": "1/2", "rev-vdW-DF2": [0.01, 0.16, 10.7, 11.0, 11.2], "r²SCAN+rVV10": [0.1, 0.22, 10.1, 10.5, 10.8], "optB88-vdW": [0.0, 0.18, 10.6, 10.9, 11.1], "RPBE": [-0.01, 0.16, 10.8, 11.1, 11.3], "bonds_at_the_saddle": "Cl–Si 2.56 Å", "log10_prefactor": 12.5}, {"step": "SiCl3* + Cl* → SiCl4*", "times": "1/2", "rev-vdW-DF2": [0.99, 1.46, -3.2, -0.5, 1.4], "r²SCAN+rVV10": [1.09, 1.69, -5.7, -2.5, -0.3], "optB88-vdW": [0.89, 1.39, -2.5, 0.1, 1.9], "RPBE": [0.53, 1.34, -1.9, 0.6, 2.3], "bonds_at_the_saddle": "Si–Cl 2.06 Å", "log10_prefactor": 12.3}, {"step": "SiCl4* → SiCl4(g)", "times": "1/2", "rev-vdW-DF2": [0.42, 0.42, 11.8, 12.4, 12.7], "r²SCAN+rVV10": [0.51, 0.51, 10.9, 11.6, 12.1], "optB88-vdW": [0.53, 0.53, 10.6, 11.4, 11.9], "RPBE": [-0.26, 0.0, 13.0, 13.1, 13.1], "log10_prefactor": 16.1}]}, {"dose": "SiH3Cl", "sum": "1/2 Co2Si(s) + 5 SiH3Cl(g) → CoSi2(s) + 5/2 SiCl2(g) + 15/2 H2(g) + Si*", "steps": [{"step": "SiH3Cl(g) → SiH3Cl*", "times": "5", "rev-vdW-DF2": [-0.44, 0.0, 5.0, 5.0, 4.9], "r²SCAN+rVV10": [-0.51, 0.0, 5.0, 5.0, 4.9], "optB88-vdW": [-0.49, 0.0, 5.0, 5.0, 4.9], "RPBE": [0.16, 0.16, 0.3, 0.9, 1.3]}, {"step": "SiH3Cl* → SiH2Cl* + H*, with no saddle by assumption", "times": "5", "note": "Many starts of SiH3Cl* fell apart as they relaxed on the learned potential PET-MAD, so the simulation lets it split and rejoin with no saddle, beside any path that has one. DFT didn't test that.", "reaction_energy_eV": {"rev-vdW-DF2": -0.92, "r²SCAN+rVV10": -1.23, "optB88-vdW": -0.77, "RPBE": -0.81}}, {"step": "SiH2Cl* → SiHCl* + H*", "times": "5", "rev-vdW-DF2": [0.05, 0.11, 12.4, 12.6, 12.7], "r²SCAN+rVV10": [0.01, 0.17, 11.8, 12.1, 12.3], "optB88-vdW": [0.07, 0.11, 12.4, 12.6, 12.7], "RPBE": [0.03, 0.05, 13.0, 13.1, 13.1], "bonds_at_the_saddle": "Si–H 2.24 Å", "log10_prefactor": 13.6}, {"step": "SiHCl* → SiCl* + H*", "times": "5", "rev-vdW-DF2": [-0.46, 0.03, 13.0, 13.0, 13.0], "r²SCAN+rVV10": [-0.69, 0.0, 13.0, 13.1, 13.1], "optB88-vdW": [-0.3, 0.14, 11.8, 12.0, 12.2], "RPBE": [-0.51, 0.0, 13.0, 13.1, 13.1], "bonds_at_the_saddle": "Si–H 2.16 Å", "log10_prefactor": 13.3}, {"step": "SiCl* → Cl* + Si*", "times": "5/2", "rev-vdW-DF2": [0.43, 0.95, 2.8, 4.5, 5.8], "r²SCAN+rVV10": [0.47, 1.23, -0.3, 2.0, 3.6], "optB88-vdW": [0.31, 0.86, 3.8, 5.4, 6.5], "RPBE": [0.6, 1.21, 0.0, 2.2, 3.8], "bonds_at_the_saddle": "Si–Cl 2.77 Å", "log10_prefactor": 12.9}, {"step": "SiCl* + Cl* → SiCl2*", "times": "5/2", "values": "as above"}, {"step": "SiCl2* → SiCl2(g)", "times": "5/2", "rev-vdW-DF2": [2.17, 2.17, -5.4, -1.6, 1.0], "r²SCAN+rVV10": [2.61, 2.61, -10.1, -5.4, -2.2], "optB88-vdW": [2.15, 2.15, -5.2, -1.4, 1.2], "RPBE": [1.51, 1.51, 1.6, 4.2, 6.0], "log10_prefactor": 17.5}, {"step": "Co2Si(s) + Si* → 2 CoSi(s)", "times": "1/2", "reaction_energy_eV": {"rev-vdW-DF2": -1.03, "r²SCAN+rVV10": -0.91, "optB88-vdW": -0.87, "RPBE": -0.94}}, {"step": "CoSi(s) + Si* → CoSi2(s)", "reaction_energy_eV": {"rev-vdW-DF2": -0.18, "r²SCAN+rVV10": -0.16, "optB88-vdW": -0.19, "RPBE": -0.08}}, {"step": "2 H* → H2*", "times": "15/2", "rev-vdW-DF2": [0.13, 0.34, 10.7, 11.4, 11.8], "r²SCAN+rVV10": [0.29, 0.49, 9.2, 10.1, 10.7], "optB88-vdW": [0.09, 0.34, 10.7, 11.4, 11.8], "RPBE": [0.07, 0.31, 11.1, 11.7, 12.1], "bonds_at_the_saddle": "H–H 1.38 Å", "log10_prefactor": 14.4}, {"step": "H2* → H2(g)", "times": "15/2", "rev-vdW-DF2": [0.39, 0.39, 11.3, 11.8, 12.2], "r²SCAN+rVV10": [0.52, 0.52, 9.9, 10.7, 11.2], "optB88-vdW": [0.36, 0.36, 11.6, 12.1, 12.4], "RPBE": [0.22, 0.22, 13.0, 13.1, 13.1], "log10_prefactor": 15.3}]}]}, "competing_reactions": {"fastest_steps_of_each_reactant_and_ligand": {"CoCl2*": [{"step": "CoCl2* → CoCl* + Cl*", "values": "as above"}, {"step": "CoCl2* + Si* → CoCl* + SiCl*", "note": "Its top is the highest of several saddles.", "rev-vdW-DF2": [-1.29, 0.44, 8.3, 9.1, 9.6], "r²SCAN+rVV10": [-1.47, 0.61, 6.4, 7.5, 8.3], "optB88-vdW": [-1.0, 0.42, 8.5, 9.2, 9.8], "RPBE": [-1.36, 0.44, 8.2, 9.0, 9.6], "bonds_at_the_saddle": "Co–Cl 2.17 Å, Cl–Si 2.92 Å", "log10_prefactor": 12.9}, {"step": "CoCl2* + SiH3* → CoCl* + SiH3Cl*", "note": "In DFT further bonds parted beyond its top.", "rev-vdW-DF2": [0.08, 1.06, 2.0, 3.9, 5.3], "r²SCAN+rVV10": [0.18, 0.87, 4.0, 5.6, 6.7], "optB88-vdW": [0.13, 1.04, 2.2, 4.1, 5.5], "RPBE": [0.0, 1.02, 2.4, 4.3, 5.6], "bonds_at_the_saddle": "Co–Cl 4.35 Å, Cl–Si 2.62 Å", "log10_prefactor": 13.3}, {"step": "CoCl2* → CoCl2(g)", "rev-vdW-DF2": [3.52, 3.52, -18.9, -12.5, -8.1], "r²SCAN+rVV10": [2.94, 2.94, -12.7, -7.4, -3.7], "optB88-vdW": [3.4, 3.4, -17.6, -11.5, -7.2], "RPBE": [2.27, 2.27, -5.7, -1.6, 1.2], "log10_prefactor": 18.4}], "SiH3Cl*": [{"step": "SiH3Cl* → SiH3Cl(g)", "rev-vdW-DF2": [0.44, 0.44, 11.3, 11.9, 12.3], "r²SCAN+rVV10": [0.51, 0.51, 10.5, 11.3, 11.7], "optB88-vdW": [0.49, 0.49, 10.8, 11.5, 11.9], "RPBE": [-0.16, 0.0, 13.0, 13.1, 13.1], "log10_prefactor": 15.7}, {"step": "SiH3Cl* → SiH2Cl* + H*", "rev-vdW-DF2": [-0.92, 0.06, 11.6, 11.6, 11.7], "r²SCAN+rVV10": [-1.23, 0.08, 11.4, 11.5, 11.5], "optB88-vdW": [-0.77, 0.05, 11.7, 11.7, 11.8], "RPBE": [-0.81, 0.05, 11.7, 11.7, 11.8], "bonds_at_the_saddle": "Si–H 1.51 Å", "log10_prefactor": 12.2}, {"step": "SiH3Cl* → SiH3* + Cl*", "rev-vdW-DF2": [-0.94, 0.48, 7.8, 8.7, 9.3], "r²SCAN+rVV10": [-1.18, 0.43, 8.3, 9.1, 9.6], "optB88-vdW": [-0.81, 0.56, 7.0, 8.0, 8.7], "RPBE": [-0.76, 0.65, 6.0, 7.2, 8.0], "bonds_at_the_saddle": "Si–Cl 2.19 Å", "log10_prefactor": 12.9}]}, "the_precursor_alone": {"about": "One dose and purge of the precursor on the clean face at 400 °C, in rev-vdW-DF2's simulation.", "gases_given_off_less_taken_up_per_nm2": {"CoCl2(g)": -14, "Cl2(g)": 14, "[CoCl2]2(g)": -11, "SiCl4(g)": 9.7, "SiCl2(g)": 0.32}, "left_on_each_nm2": {"Co*": 5.0, "CoCl*": 4.9, "Cl*": 0.1}, "doubt": "For its gases to leave at 400 °C, the model's crowding has to weaken their binding: Cl2's by at least 1.6 eV. On a real face they may stay, or react in another way.", "one_of_its_routes": "CoCl2(g) → Co(s) + Cl2(g)", "steps": [{"step": "CoCl2(g) → CoCl2*", "rev-vdW-DF2": [-3.52, 0.0, 1.3, 2.7, 3.5], "r²SCAN+rVV10": [-2.94, 0.0, 2.1, 3.2, 3.7], "optB88-vdW": [-3.4, 0.0, 1.7, 3.0, 3.6], "RPBE": [-2.27, 0.0, 3.7, 3.8, 3.8]}, {"step": "CoCl2* → CoCl* + Cl*", "values": "as above"}, {"step": "CoCl* → Co* + Cl*", "values": "as above"}, {"step": "2 Cl* → Cl2(g)", "note": "No minimum was found for Cl2*, whose pieces stand for it.", "rev-vdW-DF2": [3.93, 3.93, -25.5, -18.3, -13.3], "r²SCAN+rVV10": [4.42, 4.42, -30.7, -22.6, -17.0], "optB88-vdW": [3.95, 3.95, -25.8, -18.6, -13.5], "RPBE": [3.21, 3.21, -17.9, -12.1, -8.0], "log10_prefactor": 16.2}, {"step": "Co* → Co(s)", "values": "as above"}]}, "by_thermodynamics": {"about": "Each reactant's most favourable overall reaction by itself or with the film, whatever its rate, among the calculated solids and this network's gases, by rev-vdW-DF2's free energy at 300 °C.", "CoCl2": {"reaction": "3 CoSi2(s) + [CoCl2]2(g) → 5 CoSi(s) + SiCl4(g)", "electronic energy, and free energy at 200, 300 and 400 °C with each gas at 1 bar, in eV": {"rev-vdW-DF2": [-6.18, -5.7, -5.6, -5.5], "r²SCAN+rVV10": [-4.84, -4.35, -4.26, -4.16], "optB88-vdW": [-5.68, -5.19, -5.1, -5.0], "RPBE": [-5.32, -4.83, -4.74, -4.64]}, "agreement": "The functionals agree on the sign at 300 °C, where they differ by up to 1.34 eV, or 27% of its mean size."}, "SiH3Cl": {"reaction": "SiH3Cl(g) → 3/4 Si(s) + 1/4 SiCl4(g) + 3/2 H2(g)", "electronic energy, and free energy at 200, 300 and 400 °C with each gas at 1 bar, in eV": {"rev-vdW-DF2": [-0.21, -0.53, -0.59, -0.65], "r²SCAN+rVV10": [-0.18, -0.5, -0.56, -0.62], "optB88-vdW": [-0.17, -0.5, -0.56, -0.62], "RPBE": [-0.01, -0.33, -0.39, -0.45]}, "agreement": "The functionals agree on the sign at 300 °C, where they differ by up to 0.20 eV, or 38% of its mean size."}}, "decomposition_in_the_gas": {"method": "Single points in Gaussian bases in our DFT code, on PBE0-D3(BJ) structures, for the single steps that a search with the learned potential OrbMol-v2 found likeliest. Saddles have transition-state theory's rates, and bonds that break without one a ceiling, from rejoining at every collision. The rates are for 10 Pa of the vapour in 100 Pa of N2, and are forward ones alone, so less is lost where the products rejoin. Surfaces, chains and routes of several steps aren't counted, and can be far faster. Against 5 measured rates of silanes' and aluminium alkyls' eliminations at high pressure, the rates were off by a mean factor of 18.1 in ωB97M-V, 19.8 in PBE0-D3(BJ) and 86.0 in r²SCAN-D4. As free-energy barriers, in ωB97M-V, 8 differences between them of over 0.2 eV (0.68 on average) were 29% off, and 100% had the right sign. So ωB97M-V missed our pass mark (tenfold, with differences under 50% off and 85% right in sign). No transition metal's rate was checked, nor the slowing at low pressure. These rates aren't in the simulation.", "CoCl2": {"fastest_at_400_°C": "CoCl2 → CoCl + Cl", "doubts": ["The splitting of Co2Cl4 isn't counted as decomposition. In ωB97M-V, under 0.1% of the formula units in 10 Pa are single CoCl2 at 100 °C, and 99.2% at 400 °C. The total lacks their reactions with each other, and the oligomers' own channels."], "log10 of a ceiling on the calculated channels' forward rate per second at 200, 300 and 400 °C": {"ωB97M-V": [-34.8, -26.1, -20.5], "PBE0-D3(BJ)": [-35.9, -26.8, -21.1], "r²SCAN-D4": [-36.8, -27.6, -21.7], "ωB97M(2)": [-34.3, -25.6, -20.1], "CCSD(T)": [-36.7, -27.6, -21.9]}}, "SiH3Cl": {"fastest_at_400_°C": "SiH3Cl → SiHCl + H2", "log10 of the calculated channels' forward rate per second at 200, 300 and 400 °C": {"ωB97M-V": [-16.1, -11.2, -7.7], "PBE0-D3(BJ)": [-14.9, -10.2, -6.9], "r²SCAN-D4": [-14.4, -9.8, -6.6], "ωB97M(2)": [-17.2, -12.1, -8.5], "CCSD(T)": [-16.5, -11.5, -8.0]}}}}, "simulated_growth": {"about": "Simulated every 25 °C. Growth is the metal's atoms a nm² in the last cycle, and counts from 0.15. It's unlimited, as in chemical vapour deposition, if it's over 30 or if a dose of the precursor by itself still deposits over a quarter as much after 200 to 1,900 s of it, on the shared steps, which lack any traps or routes that this cycle's add. That deposit may then still be changing, by tenfold or more. What one reactant deposits otherwise is named at about that share, and etching is a net loss of the metal. Such rates assume an endless supply of gas. Self-limited growth needn't be saturated, since the cycle may clear the residues that stop a reactant by itself. A window is where growth is self-limited, the metal's share of the deposit is within 9 at.% of the film's, the precursor doesn't go on depositing with its residues, and no foreign solid is named. One is named only if it's favoured at the end of every dose (in unlimited growth, of the precursor's), among the elements and the incomplete set of compounds, nearly all binary, that were calculated. The face also has to hold over one atom a nm² of each of its foreign elements, even if only in whole ligands, so a solid may be favoured within a window too. Of several, the one that gains most for each of its atoms is named, though another may be more stable. Where the cycles swing, and no solid passes that test in all of them, one that passes it in over half of them is named. All four functionals put every checked deposition from a halide, a carbonyl or RuO4 too far uphill, by about half of its enthalpy's mean size, so a lack of growth, or etching, may be false even where they agree.", "doubt": "For this halide the functionals may err downhill. rev-vdW-DF2's enthalpy of 1/2 [CoCl2]2(g) → Co(s) + Cl2(g) at 25 °C is 0.99 eV, 40% under ωB97M-V's 1.66 (which uses the metal's measured sublimation), and optB88-vdW's is near it. So their growth, above all by the precursor alone, may be false or begin too cold. Any metal from the precursor by itself grows at this compound face's rates, though it would soon cover the face, so such growth may be false. In rev-vdW-DF2 CoCl2's dose is over 10,000 times its vapour pressure at 50 to 225 °C, so it would probably just condense there. The model doesn't let it, so any growth there may be false. At 125 °C in r²SCAN+rVV10 the cycles don't settle, but swing, and their mean is given. Such swings need the model's uniform layer, and may not be real. In rev-vdW-DF2 at 50 to 400 °C a dose converts or removes nearly all of the main solid in the one layer within reach, so with a deeper reach it might go on. Near or below the simulated amounts of SiCl*, DFT's layers rebuild the face or react, so their saturation is unsure, and a real face may go on reacting.", "rev-vdW-DF2": {"outcomes": {"50 to 175 °C": "self-limited growth; a dose converts or removes nearly all of the main solid within reach, so the amounts may depend on that assumed depth", "200 to 275 °C": "unlimited growth, with solid CoCl2 favoured; a dose converts or removes nearly all of the main solid within reach, so the amounts may depend on that assumed depth", "300 to 650 °C": "unlimited growth; a dose converts or removes nearly all of the main solid within reach, so the amounts may depend on that assumed depth"}, "°C": [100, 150, 200, 250, 300, 350, 400], "Co in a cycle": [24, 25, 36, 49, 49, 52, 61], "Si in a cycle": [47, 50, 73, 97, 97, 100, 120], "Co from the precursor alone": [0.0058, 0, 0.02, 0.19, 1.2, 5.0, 14]}, "r²SCAN+rVV10": {"outcomes": {"50 °C": "self-limited growth, off the film's composition, with solid CoCl2 favoured", "75 to 100 °C": "self-limited growth, off the film's composition", "125 to 225 °C": "self-limited growth; a dose converts or removes nearly all of the main solid within reach, so the amounts may depend on that assumed depth", "250 to 275 °C": "unlimited growth, with solid CoCl2 favoured; a dose converts or removes nearly all of the main solid within reach, so the amounts may depend on that assumed depth", "300 to 650 °C": "unlimited growth; a dose converts or removes nearly all of the main solid within reach, so the amounts may depend on that assumed depth"}, "°C": [100, 150, 200, 250, 300, 350, 400], "Co in a cycle": [16, 16, 21, 46, 49, 50, 48], "Si in a cycle": [1.2, 33, 42, 92, 98, 99, 97], "Co from the precursor alone": [0, 0.008, 0, 0, 0, 0, 0], "where_the_layer_swings_from_cycle_to_cycle_so_that_the_last_ones'_mean_is_given": "125 °C"}, "optB88-vdW": {"outcomes": {"50 to 125 °C": "self-limited growth; a dose converts or removes nearly all of the main solid within reach, so the amounts may depend on that assumed depth", "150 to 275 °C": "unlimited growth, with solid CoCl2 favoured; a dose converts or removes nearly all of the main solid within reach, so the amounts may depend on that assumed depth", "300 to 650 °C": "unlimited growth; a dose converts or removes nearly all of the main solid within reach, so the amounts may depend on that assumed depth"}, "°C": [100, 150, 200, 250, 300, 350, 400], "Co in a cycle": [25, 36, 50, 48, 47, 47, 47], "Si in a cycle": [49, 73, 100, 95, 94, 94, 93], "Co from the precursor alone": [0, 0, 0, 0.0095, 0.072, 0.36, 1.1]}, "RPBE": {"outcomes": {"50 to 175 °C": "self-limited growth, off the film's composition", "200 to 650 °C": "self-limited growth; a dose converts or removes nearly all of the main solid within reach, so the amounts may depend on that assumed depth"}, "°C": [100, 150, 200, 250, 300, 350, 400], "Co in a cycle": [4.9, 5.1, 9.6, 19, 21, 22, 27], "Si in a cycle": [0, 0.84, 16, 38, 42, 44, 54], "Co from the precursor alone": [0, 0, 0, 0.024, 0, 0, 0]}, "rev-vdW-DF2, if every adsorbate crowds every other": {"50 to 100 °C": "no growth of CoSi2, with solid CoCl2 favoured", "125 °C": "self-limited growth, off the film's composition, with solid CoCl2 favoured", "150 to 350 °C": "self-limited growth; a dose converts or removes nearly all of the main solid within reach, so the amounts may depend on that assumed depth", "375 to 650 °C": "unlimited growth; a dose converts or removes nearly all of the main solid within reach, so the amounts may depend on that assumed depth"}, "rev-vdW-DF2, if a metal atom can join or leave the film with one halogen, as at a kink": {"50 to 175 °C": "self-limited growth; a dose converts or removes nearly all of the main solid within reach, so the amounts may depend on that assumed depth", "200 to 275 °C": "unlimited growth, with solid CoCl2 favoured; a dose converts or removes nearly all of the main solid within reach, so the amounts may depend on that assumed depth", "300 to 650 °C": "unlimited growth; a dose converts or removes nearly all of the main solid within reach, so the amounts may depend on that assumed depth"}}, "one_simulated_cycle": {"about": "Cycle 4 of rev-vdW-DF2's simulation at 125 °C, on each nm². Only the largest amounts are given.", "doses": [{"dose": "CoCl2", "gases_given_off_less_taken_up": {"SiCl4(g)": 11, "[CoCl2]2(g)": -10, "CoCl2(g)": -3.5, "SiCl2(g)": 0.44}, "left_after_its_purge": {"Cl*": 8.9, "Co*": 5.0, "CoCl*": 0.52}, "change_in_solids": {"Co2Si(s)": 13, "CoSi2(s)": -5.0, "Co(s)": 0.51}}, {"dose": "SiH3Cl", "gases_given_off_less_taken_up": {"H2(g)": 190, "SiH3Cl(g)": -120, "SiCl2(g)": 63, "SiHCl3(g)": 0.34, "HCl(g)": 0.085}, "left_after_its_purge": {"Si*": 14, "Cl*": 6.1, "Co*": 2.0, "SiCl*": 0.54}, "change_in_solids": {"CoSi2(s)": 30, "Co2Si(s)": -13, "Co(s)": -0.51}}]}, "simulated_window_up_to_400_°C": {"rev-vdW-DF2": "50 to 175 °C", "r²SCAN+rVV10": "125 to 225 °C", "optB88-vdW": "50 to 125 °C", "RPBE": "200 to 400 °C", "agreement": "All have one, but no temperature is in all of them.", "rev-vdW-DF2, if every adsorbate crowds every other": "150 to 350 °C", "rev-vdW-DF2, if a metal atom can join or leave the film with one halogen, as at a kink": "50 to 175 °C", "caveat": "Within rev-vdW-DF2's window, a long dose of the precursor by itself favours solid CoCl2. So it would condense at this pressure.", "solids_within_a_cycle": "At 125 °C rev-vdW-DF2 favours solid CoCl2 after CoCl2, by 0.15 eV an atom. The model keeps such atoms on top, for another dose to remove, so a real film may be less pure, or that solid.", "self-limited growth, without the window's other conditions": {"rev-vdW-DF2": "50 to 175 °C", "r²SCAN+rVV10": "50 to 225 °C", "optB88-vdW": "50 to 125 °C", "RPBE": "50 to 400 °C"}}}